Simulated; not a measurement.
{"formula": "UCoB4", "space_group": "Pbam", "property": "altermagnetism and spin splitting", "method": {"name": "r²SCAN", "program": "dft", "known_error": "Its classing of a given order agreed with a second analysis for all 137 antiferromagnets in our tests, so it is as sure as the calculated order and structure."}, "notes": ["In the calculated order, spins are opposed in all of the Co–Co pairs at 2.56 Å and in none of the Co–U pairs at 2.98 Å. The real crystal's pattern can be another.", "The values leave out spin–orbit coupling.", "The remaining notes are on the crystal's structure and ground state.", "A partly filled 5f shell has several states in r²SCAN, and a calculation can end in one that is up to 0.1 eV per atom above the lowest, with another gap and another ranking of the magnetic orders. In our tests, r²SCAN's volumes for metals with moments on uranium ran from 4% too small to 7% too large.", "The moments on uranium are the spins alone, without the orbital moment, which opposes the spin and is usually as large or larger. The real moments on uranium, and their order, may be quite different, and in many such metals they vanish.", "DFT can miss strong correlation in the 5f bands of uranium, so the real states at the Fermi level may be quite different.", "r²SCAN can give a metal moments that are too large, or that the real one lacks, and can choose the wrong order."], "structure": {"cell": {"a": 5.909, "b": 11.428, "c": 3.428}, "sites": [["U", "4g", 0.1283, 0.1501, 0], ["Co", "4g", 0.1323, 0.4112, 0], ["B", "4h", 0.0251, 0.6909, 0.5], ["B", "4h", 0.113, 0.5456, 0.5], ["B", "4h", 0.1351, 0.9661, 0.5], ["B", "4h", 0.2153, 0.8139, 0.5]], "relaxed_in": "r²SCAN", "starting_structure": "a calculated one from the Materials Project"}, "values": {"is_altermagnet": false, "largest_spin_moment_within_a_sphere_μB": 1.52, "best_other_order_less_best_altermagnet_meV_per_magnetic_atom": -24}, "ground_state": {"method": "r²SCAN", "program": "dft", "energy_above_hull_meV_per_atom": 0, "magnetic_order": "antiferromagnetic"}, "notes_on_the_results": {"notes": ["It isn't an altermagnet, since an inversion takes one spin's atoms to the other's, which makes the two spins' bands the same at every k-point. Of the orders that were searched, the best altermagnet lies 24 meV per U or Co atom higher. That compares the best order of each sort on the structure and k-points of the search's rougher runs, and so leaves out what each gains by relaxing.", "The remaining notes are on the crystal's structure and ground state.", "Spin–orbit coupling takes the ground state's density of states at the Fermi level from 0.36 to 0.44 per eV per atom."]}}